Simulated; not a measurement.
{"formula": "MgPd8Zn2", "space_group": "C2/m", "property": "relaxed structure and formation energy", "method": {"name": "r²SCAN", "program": "dft", "known_error": "On alloys and other crystals with few anions or none in our tests, it missed measured formation enthalpies by 0.05 eV per atom and volumes by 1.5% on average. Its competing phases and elements may have used any of our builds. Put on one zero, their energies agreed within 0.13 meV per atom in nine of ten, but about one magnetic run in fifty ended in another state."}, "notes": ["A learned potential took the relaxation's first steps, and DFT finished it. No distortion of lower symmetry was looked for, except any that an order of spins or orbitals brings, so the crystal may be unstable against one.", "The hull is built from a list of measured and predicted phases of these elements, in the same method. Most of those were relaxed by a learned potential and then loosely by DFT, which in a few left the potential's cell as it was.", "In our tests the cohesive energies of 22 transition metals missed by 0.4 eV per atom on average, and a compound carries its elements' errors in proportion.", "The states at the Fermi level are averaged over about 0.1 eV.", "A label such as Pd1 counts that element's sites, in the structure's order.", "The formation energy is relative to hcp Mg, fcc Pd (ferromagnetic in r²SCAN, unlike the real metal; the moments lower that metal by about 10 meV per Pd atom) and hcp Zn.", "Our list of phases has no other structure of this formula, so none was compared."], "values": {"formation_energy_eV_per_atom": -0.421, "energy_above_hull_meV_per_atom": 18, "cohesive_energy_eV_per_atom": 3.83, "band_gap_eV": 0.0, "states_at_fermi_level_per_eV_per_atom": 0.45, "unenhanced_sommerfeld_coefficient_mJ_per_K2_per_mol_of_atoms": 1.07, "density_g_per_cm3": 10.32, "volume_Å3_per_atom": 14.73, "magnetic_order": "none", "dimensions_of_bonding": 3, "is_polar": false, "nearest_neighbours_Å": {"Pd–Zn": 2.59, "Mg–Pd": 2.66}, "neighbours": {"Mg": "12 Pd (2 at 2.66, 6 at 2.80 and 4 at 2.83 Å) [cuboctahedron]", "Pd1": "3 Zn (2 at 2.65 and 1 at 2.71 Å), 8 Pd at 2.71 to 2.90 Å and 1 Mg at 2.80 Å [cuboctahedron]", "Pd2": "3 Zn (1 at 2.59 and 2 at 2.80 Å), 1 Mg at 2.66 Å and 8 Pd at 2.71 to 2.79 Å [cuboctahedron]", "Pd3": "3 Zn (1 at 2.65 and 2 at 2.66 Å), 7 Pd at 2.72 to 2.85 Å and 2 Mg at 2.83 Å [cuboctahedron]", "Pd4": "1 Zn at 2.66 Å, 9 Pd at 2.72 to 2.85 Å and 2 Mg at 2.80 Å [cuboctahedron]", "Zn": "10 Pd at 2.59 to 2.80 Å and 2 Zn at 2.95 Å [cuboctahedron]"}, "shortest_distances_of_other_pairs_Å": {"Mg–Zn": 3.75}, "lowest_mixture_of_other_formulas": [{"formula": "Pd2Zn", "space_group": "Pnma", "share_of_atoms": 0.545, "formation_energy_eV_per_atom": -0.48, "structure_is_from": "the Materials Project"}, {"formula": "MgPd5", "space_group": "Cmmm", "share_of_atoms": 0.273, "formation_energy_eV_per_atom": -0.334, "structure_is_from": "Alexandria"}, {"formula": "MgPd3", "space_group": "I4/mmm", "share_of_atoms": 0.182, "formation_energy_eV_per_atom": -0.471, "structure_is_from": "the Materials Project"}], "energy_above_that_mixture_meV_per_atom": 18}, "structure": {"cell": {"a": 13.701, "b": 4.001, "c": 6.198, "beta": 107.52}, "sites": [["Mg", "2a", 0, 0, 0], ["Pd", "4i", 0.1, 0, 0.4653], ["Pd", "4i", 0.1803, 0, 0.9211], ["Pd", "4i", 0.3547, 0, 0.7974], ["Pd", "4i", 0.4558, 0, 0.2718], ["Zn", "4i", 0.2758, 0, 0.3515]], "relaxed_in": "r²SCAN", "before_relaxation": {"source": "a calculated one from the Alexandria database", "space_group": "C2/m", "cell": {"a": 13.875, "b": 4.032, "c": 6.254, "beta": 107.23}, "sites": [["Mg", "2a", 0, 0, 0], ["Pd", "4i", 0.099, 0, 0.4644], ["Pd", "4i", 0.1801, 0, 0.9198], ["Pd", "4i", 0.3555, 0, 0.7991], ["Pd", "4i", 0.4558, 0, 0.2715], ["Zn", "4i", 0.2757, 0, 0.3514]]}}, "notes_on_the_results": {"notes": ["The relaxed crystal is itself among the listed phases, one from Alexandria.", "No lower state came from starting with parallel spins."]}, "run_times": {"relaxation_and_ground_state": ["The learned potential PET-MAD, first guess at the structure, which DFT may not use (11 atoms): 13 s on 4 vCPUs (AMD EPYC).", "r²SCAN single point, 2 runs (11 atoms): 15 s (72 k-points, spin-polarised) and 16 s (225 k-points, light settings) on 4 vCPUs (AMD EPYC).", "r²SCAN single point, 3 runs (11 atoms): from 10 s (225 k-points, spin-polarised, light settings) to 15 s (576 k-points) on 16 vCPUs (AMD EPYC), summing to 37 s.", "r²SCAN relaxation (11 atoms, 240 k-points, 5 steps): 15 s on 16 vCPUs (AMD EPYC).", "r²SCAN single point with band energies (11 atoms, 336 k-points, bands at 404 k-points): 20 s on 16 vCPUs (AMD EPYC).", "Together these used 22 vCPU-minutes."]}}